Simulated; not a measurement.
{"formula": "CaC2O4·3H2O", "space_group": "P-1", "property": "one free layer's structure and bands, and the energy to peel it off the crystal", "method": {"name": "r²SCAN+rVV10, with HSE06 for the gap that is marked so", "program": "dft", "known_error": "In our tests its exfoliation energies lay within the wide scatter of measurements for three crystals and 35% under the one measurement for a fourth, the gaps of 11 monolayers were on average a fifth narrower than tunnelling spectra give on a substrate (which itself narrows them), and the ionisation energies of three dichalcogenides were within 0.15 eV of the usual values on a substrate, so that with the narrow gaps their affinities came out 0.4 to 0.6 eV too large, while wide-gap BN's ionisation energy was 1.5 eV too small. Those tests were all without HSE06."}, "notes": ["Energies are for each Å² that the layer has in the crystal.", "The layers touch through hydrogen atoms and may be held by hydrogen bonds, which hold none of the crystals in our tests.", "Here k is in the reciprocal vectors of the layer's cell.", "The layer's values leave out spin–orbit coupling.", "The shortest contact between the crystal's layers is H–O.", "The layer was relaxed with about 14 Å of vacuum between its images, keeping its symmetry, and wasn't tested for distortions or unstable vibrations.", "The space group and the ground state are the bulk crystal's, as are the sizes of the errors in the later notes, though their warnings about the method hold for the layer too.", "The remaining notes are on the crystal's structure and ground state.", "The gap in r²SCAN+rVV10 is typically 20 to 30% too narrow, by our tests."], "caution": "Some of these results are doubtful; see the notes after them.", "values": {"exfoliation_energy_meV_per_Å2": null, "exfoliation_energy_without_relaxing_the_layer_meV_per_Å2": 66.3, "layer_band_gap_eV": null, "layer_spacing_in_the_crystal_Å": 6.5, "shortest_contact_between_layers_Å": 1.67}, "structure": {"free_layer": {"layer_group_in_its_standard_setting": "p-1", "cell": {"a": 6.077, "b": 8.154, "gamma": 119.73}, "columns": ["element", "x", "y", "height_Å"], "atoms": [["Ca", 0.9682, 0.8172, -1.431], ["Ca", 0.0318, 0.1828, 1.431], ["H", 0.2494, 0.8106, -3.763], ["H", 0.0059, 0.6258, -3.509], ["H", 0.0253, 0.1236, -3.465], ["H", 0.4604, 0.69, -2.016], ["H", 0.0544, 0.1982, -1.986], ["H", 0.4542, 0.4974, -1.955], ["H", 0.5458, 0.5026, 1.955], ["H", 0.9456, 0.8018, 1.986], ["H", 0.5396, 0.31, 2.016], ["H", 0.9747, 0.8764, 3.465], ["H", 0.9941, 0.3742, 3.509], ["H", 0.7506, 0.1895, 3.763], ["C", 0.9985, 0.4539, -0.689], ["C", 0.5361, 0.9387, -0.439], ["C", 0.4639, 0.0613, 0.439], ["C", 0.0015, 0.5461, 0.689], ["O", 0.0681, 0.7569, -3.741], ["O", 0.0566, 0.1005, -2.564], ["O", 0.5491, 0.6232, -2.319], ["O", 0.9187, 0.5011, -1.678], ["O", 0.3867, 0.8504, -1.379], ["O", 0.0795, 0.338, -0.675], ["O", 0.7348, 0.9364, -0.144], ["O", 0.2652, 0.0636, 0.144], ["O", 0.9205, 0.662, 0.675], ["O", 0.6133, 0.1496, 1.379], ["O", 0.0813, 0.4989, 1.678], ["O", 0.4509, 0.3768, 2.319], ["O", 0.9434, 0.8995, 2.564], ["O", 0.9319, 0.2431, 3.741]], "relaxed_in": "r²SCAN+rVV10"}, "bulk_crystal": {"cell": {"a": 6.073, "b": 6.986, "c": 8.359, "alpha": 76.38, "beta": 69.31, "gamma": 69.67}, "sites": [["Ca", "2i", 0.0933, 0.2697, 0.1911], ["H", "2i", 0.1575, 0.2114, 0.836], ["H", "2i", 0.2139, 0.0013, 0.5769], ["H", "2i", 0.2671, 0.9793, 0.9137], ["H", "2i", 0.2918, 0.8481, 0.3722], ["H", "2i", 0.3766, 0.8107, 0.6694], ["H", "2i", 0.4629, 0.8664, 0.1847], ["C", "2i", 0.062, 0.398, 0.5489], ["C", "2i", 0.4193, 0.5759, 0.9446], ["O", "2i", 0.0721, 0.409, 0.6935], ["O", "2i", 0.1416, 0.2403, 0.475], ["O", "2i", 0.2207, 0.1225, 0.9312], ["O", "2i", 0.2311, 0.537, 0.9496], ["O", "2i", 0.2483, 0.8508, 0.6129], ["O", "2i", 0.2897, 0.8969, 0.2534], ["O", "2i", 0.4925, 0.7278, 0.8575]], "relaxed_in": "r²SCAN+rVV10", "starting_structure": "a measured one from the Crystallography Open Database"}}, "ground_state": {"method": "r²SCAN+rVV10", "program": "dft", "energy_above_hull_meV_per_atom": 28, "magnetic_order": "none"}, "notes_on_the_results": {"notes": ["The state of the free layer is in doubt, since its cell was still changing at our limit on its steps. So the relaxed layer's figures are unreliable, and none is given as a value. Its structure is given as its runs left it.", "The layer changes its shape when it's freed, with atoms moving by up to 1.7 Å.", "The layer's gap comes out indirect, with its valence top at Γ and its conduction bottom at k = (0.5, −0.5), but by under 0.1 eV, too little for the method to settle.", "In HSE06, by the DFT code, at the same positions and without spin–orbit coupling, the layer's gap is 5.34 eV, direct or nearly so. The crystal's gap in HSE06 is 5.44 eV."]}, "run_times": {"this_property": ["r²SCAN+rVV10 single point, 11 runs (32 atoms): from 7 s to 11 s (both of those: 60 k-points) on 16 vCPUs (AMD EPYC), summing to 1.7 min.", "r²SCAN+rVV10 relaxation in a fixed cell, 13 runs (32 atoms): from 11 s (12 k-points, cell with vacuum, 6 steps) to 30 s (12 k-points, cell with vacuum, 13 steps) on 16 vCPUs (AMD EPYC), summing to 4.1 min.", "r²SCAN+rVV10 single point with band energies, 2 runs (32 atoms, 12 k-points, cell with vacuum): 25 s (bands at 28 k-points) and 35 s (bands at 68 k-points) on 16 vCPUs (AMD EPYC).", "HSE06 single point with band energies (32 atoms, 9 k-points, bands at 3 k-points, cell with vacuum): 25 s on 32 vCPUs (AMD EPYC).", "HSE06 single point with band energies (32 atoms, 18 k-points, bands at 6 k-points): 26 s on 16 vCPUs (AMD EPYC).", "Together these used 2.1 vCPU-hours."]}}